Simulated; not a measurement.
{"formula": "Ta4AlB10", "space_group": "P6/mmm", "property": "Bader charges", "method": {"name": "r²SCAN, with Bader's analysis of the density", "program": "our DFT code", "known_error": "In our tests on over 100 crystals, our DFT code's and VASP's mean charges of an element differed by 0.01 e in the median, and by about 0.3 e at most, in perchlorates, where our DFT code's match a calculation with all the electrons."}, "notes": ["Sites are numbered by element in the order of the structure's list, and are given only where an element's atoms differ by 0.05 e or more.", "A Bader charge is not an oxidation state: in a salt it's usually smaller, and in an alloy it also counts how the atoms share the space.", "Our own script averages the atoms' charges, and gives any maximum of the density on a bond between two like atoms of a non-metal or metalloid to those atoms.", "Electrons between the atoms, as in an electride, count as an atom's unless the density has a maximum there.", "The values leave out spin–orbit coupling."], "structure": {"cell": {"a": 3.053, "c": 16.772}, "sites": [["Ta", "2e", 0, 0, 0.2043], ["Ta", "2e", 0, 0, 0.4015], ["Al", "1a", 0, 0, 0], ["B", "2d", "1/3", "2/3", 0.5], ["B", "4h", "1/3", "2/3", 0.0966], ["B", "4h", "1/3", "2/3", 0.3013]], "relaxed_in": "r²SCAN", "starting_structure": "a calculated one, made by putting other elements into a structure from the Materials Project or the Crystallography Open Database and relaxing it with the learned potential PET-OMat"}, "values": {"mean_charges_e": {"Ta": 1.5, "Al": 2.34, "B": -0.83}, "charges_of_unlike_sites_e": {"B1": -0.76, "B2": -0.93, "B3": -0.77}, "mean_basin_volumes_Å3": {"Ta": 11.5, "Al": 4.3, "B": 8.5}}, "ground_state": {"method": "r²SCAN", "program": "our DFT code", "energy_above_hull_meV_per_atom": 93, "magnetic_order": "none"}, "run_times": {"this_property": ["Our DFT code, r²SCAN single point with Bader charges (15 atoms, 768 k-points): 28 s on 4 vCPUs (AMD EPYC)."]}}